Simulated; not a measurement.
{"title": "Infrared bands before and after a step. First ligand exchange, on α-cristobalite SiO₂(101) with 4.9 single silanols per nm²: HfBr₄ binds at O–H and loses Br as HBr", "sort": "first ligand exchange", "process": "Steps of this sort occur in a precursor's half-cycle of atomic layer deposition. These molecules and this surface are one of many combinations that were calculated for comparison, and need not be a working process.", "equation": "O–H* + HfBr₄ → O–HfBr₃* + HBr", "notation": "A star marks what is bound to the surface.", "surface": "α-cristobalite SiO₂(101) with 4.9 single silanols per nm²", "molecules": ["HfBr₄, hafnium tetrabromide", "HBr, hydrogen bromide"], "series": [{"series": "on several surfaces: HfBr₄ binds at X–H and loses Br as HBr", "what_changes": "the surface", "here": "α-cristobalite SiO₂(101) with 4.9 single silanols per nm²"}, {"series": "on α-cristobalite SiO₂(101) with 4.9 single silanols per nm²: MBr₄ binds at O–H and loses Br as HBr", "what_changes": "the central atom M", "here": "Hf"}, {"series": "on α-cristobalite SiO₂(101) with 4.9 single silanols per nm²: HfL₄ binds at O–H and loses L as HL", "what_changes": "the ligand L", "here": "Br"}], "method": {"structures": "The slab was cut from the bulk crystal, with two sheets of tetrahedra. Its lowest layers are held at the bulk's places, and their cut bonds are capped with H. Its top was annealed with the learned potential PET-MAD-S 1.6, and r²SCAN+rVV10 then chose among several forms. The cell has r²SCAN+rVV10's own lattice constants. A learned potential (or in a few steps a rule) proposed the step's product, and r²SCAN+rVV10 in our DFT code relaxed it and the surface before the step. Lower forms may exist. The periodic cell is 12.86 by 12.86 Å at 99°, with about 10 Å of vacuum along z. For this record each method relaxed all but the 40 held atoms again, in that same cell, by our quasi-Newton optimiser on VASP's forces, to 0.015 eV/Å unless a doubt says otherwise.", "dft": "Plane-wave PAW DFT in VASP 6.6.1, with a cutoff of 520 eV, the Γ point alone, Gaussian smearing of 0.01 eV, a dipole correction, and no spin unless a note says so. A value is r²SCAN+rVV10's unless it names another method.", "vibrations": "Each method's force constants are from central differences of its forces, at ±0.03 Å, or ±0.015 Å for an H on C, N, O, F or another H. Only the atoms whose positions are listed move: the added and the reacting groups, some other groups whose bond to H the step stretches, shortens or turns, and some of the atoms that hold them. The others are held in place, and atoms that a translation of the slab relates share their constants.", "bands": "A band gathers nearby modes with one assignment, and gives their summed intensity and their mean wavenumber, weighted by the intensities of r²SCAN+rVV10's modes. Another method's modes, and those with every moving H replaced by D, are matched by overlap, and left out where that is poor. Modes under 300 cm⁻¹ aren't given, nor the slab's own, nor most that are dark because like groups move out of phase. A band's coupling is the kinetic energy that the held neighbours would have as free masses, as a share of its own. It's stated from 4%, where the band is less sure, and the band is left out from 8%, or from 30% for a ligand's own motion. Some that are given still lie among the slab's own phonons, and would mix with them.", "assignments": "Our code makes the assignments, by each bond's share of the potential energy and the bends' kinetic energies. Shares are rough for bends, and for bonds in a ring or a bridge, so a name with a share under half is unsure too. “On” lists a group's bonded neighbours, and a dash says nothing of a bond's order. A skeletal bend changes the directions of the named atom's bonds to heavy atoms. Its share is scaled down above 1100 cm⁻¹, where such motion is mostly recoil. A group is called hydrogen-bonded if its H points towards a C, N, O or F within 2.2 Å, and weakly so within 2.6 Å. Those limits are 2.3 and 2.9 Å for a heavier chalcogen or halogen, and 1.8 and 2.05 Å for a hydride. A force constant is the Cartesian one between the bond's two atoms, along the bond, and not a valence one.", "intensities": "An intensity is the usual double-harmonic one, per mole of cells, for only the named directions of the field. The normal one is from the slope of the whole cell's dipole, so it includes the slab's screening, and is that for a field in the vacuum. That slope is found from the forces in fields of ±0.1 V/Å in PBEsol, and otherwise from the displacements. The in-plane one sums both directions, from PBEsol's Born charges by perturbation theory, with no dipole correction. These are rough on so few k-points, and what their sum misses zero by is taken off the slab's own heavy atoms. ", "anharmonicity": "“With anharmonicity” is an estimate for stretches of H, which takes each bond as a Morse oscillator whose exponent is from DFT's forces at ±0.06 Å, with one exponent for all of a carbon's H. It's rough for hydrogen-bonded groups."}, "known_errors": ["Against 27 measured bands of groups on oxides and nitrides, mostly as powders or films, r²SCAN+rVV10's wavenumbers (with anharmonicity for stretches of H, and otherwise harmonic) are a median 1.5% off, or 27 cm⁻¹, with 11 too high. 25 are within 6%, and the worst is 9% off. Of 24 differences of 20 cm⁻¹ or more between like bands, 19 have the right sign, and their median error is 60%. 2 more measured bands couldn't be matched with a calculated one. 1 hadn't finished, and couldn't turn the verdict. That missed our marks, which were a median of 2.5%, nine in ten within 6%, four signs in five, and differences to 50%.", "Intensities weren't checked on surfaces. In 21 measured bands of 8 small gases, r²SCAN+rVV10's are a median 18% off, and lie between 0.7 and 1.6 times the measured ones, which are themselves unsure by 10 to 20%.", "The former's intensities of over 10 km/mol changed by a median of under 1% (at most 87%).", "The former's intensities of over 10 km/mol changed by a median 3% (at most 25%).", "Wavenumbers are unscaled, and are for this one structure at rest, with its periodic images moving in phase. Overtones, Fermi resonances, line widths, temperature, other conformers and sites, and coupling to groups that are held are all left out."], "before_the_step": {"moving_atoms": "Si₅H₅O₅", "modes_given": "15 of 45", "bands": [{"assignment": "O–H stretch of weakly hydrogen-bonded OH on Si", "at": "O105 O106 O107", "modes": 3, "harmonic_per_cm": {"r²SCAN+rVV10": 3772, "rev-vdW-DF2": 3622, "PBEsol": 3588}, "with_anharmonicity_per_cm": 3582, "harmonic_with_D_per_cm": 2747, "normal_intensity_km_per_mol": {"r²SCAN+rVV10": 13, "rev-vdW-DF2": 8.3, "PBEsol": 4.5}, "bond_Å": {"r²SCAN+rVV10": 0.964, "rev-vdW-DF2": 0.976, "PBEsol": 0.979}, "force_constant_eV_per_Å2": 48.9, "hydrogen_bond": "2.55 Å from H to O"}, {"assignment": "O–H stretch of weakly hydrogen-bonded OH on Si", "at": "O97 O98", "modes": 2, "harmonic_per_cm": {"r²SCAN+rVV10": 3696, "rev-vdW-DF2": 3539, "PBEsol": 3491}, "with_anharmonicity_per_cm": 3499, "harmonic_with_D_per_cm": 2692, "bond_Å": {"r²SCAN+rVV10": 0.968, "rev-vdW-DF2": 0.981, "PBEsol": 0.985}, "force_constant_eV_per_Å2": 47.1, "hydrogen_bond": "2.30 Å from H to O"}, {"assignment": "bend of OH on Si", "at": "O97 O98", "share_percent": 59, "mixed_with": "Si–O stretch of OH on Si (22%); motion of the slab's own bonds (18%)", "modes": 2, "harmonic_per_cm": {"r²SCAN+rVV10": 983, "rev-vdW-DF2": 977, "PBEsol": 992}}, {"assignment": "Si–O stretch of OH on Si", "at": "O97 O98 O105 O106 O107", "share_percent": 52, "mixed_with": "bend of OH on Si (28%); motion of the slab's own bonds (20%)", "modes": 8, "harmonic_per_cm": {"r²SCAN+rVV10": 919, "rev-vdW-DF2": 899, "PBEsol": 910}, "range_per_cm": [890, 957], "by_field_per_cm": {"normal": 926, "in_plane": 914}, "harmonic_with_D_per_cm": 872, "bond_Å": {"r²SCAN+rVV10": 1.63, "rev-vdW-DF2": 1.644, "PBEsol": 1.641}, "force_constant_eV_per_Å2": 26.3}], "strongest_left_out_for_their_coupling": ["torsion of OH on Si"], "agreement": "rev-vdW-DF2's wavenumbers lie a mean 2.8% below r²SCAN+rVV10's, and it agrees on the order of 2 of 2 pairs of bands 20 to 200 cm⁻¹ apart. PBEsol's wavenumbers lie a mean 2.6% below r²SCAN+rVV10's, and it agrees on the order of 2 of 2 pairs of bands 20 to 200 cm⁻¹ apart."}, "after_the_step": {"moving_atoms": "HfSi₅H₄O₅Br₃", "modes_given": "14 of 54", "bands": [{"assignment": "O–H stretch of weakly hydrogen-bonded OH on Si", "at": "O97 O107", "modes": 2, "harmonic_per_cm": {"r²SCAN+rVV10": 3769, "rev-vdW-DF2": 3632, "PBEsol": 3579}, "range_per_cm": [3757, 3779], "by_field_per_cm": {"normal": 3757, "in_plane": 3770}, "with_anharmonicity_per_cm": 3575, "harmonic_with_D_per_cm": 2745, "bond_Å": {"r²SCAN+rVV10": 0.964, "rev-vdW-DF2": 0.975, "PBEsol": 0.979}, "force_constant_eV_per_Å2": 48.8, "hydrogen_bond": "2.57 Å from H to Br or O"}, {"assignment": "O–H stretch of weakly hydrogen-bonded OH on Si", "at": "O106", "modes": 1, "harmonic_per_cm": {"r²SCAN+rVV10": 3628, "rev-vdW-DF2": 3478, "PBEsol": 3428}, "with_anharmonicity_per_cm": 3408, "harmonic_with_D_per_cm": 2643, "bond_Å": {"r²SCAN+rVV10": 0.969, "rev-vdW-DF2": 0.981, "PBEsol": 0.986}, "force_constant_eV_per_Å2": 45.1, "hydrogen_bond": "2.40 Å from H to Br"}, {"assignment": "O–H stretch of hydrogen-bonded OH on Hf and Si", "at": "O105", "modes": 1, "harmonic_per_cm": {"r²SCAN+rVV10": 3511, "rev-vdW-DF2": 3368, "PBEsol": 3237}, "with_anharmonicity_per_cm": 3297, "harmonic_with_D_per_cm": 2557, "normal_intensity_km_per_mol": {"r²SCAN+rVV10": 0.5, "rev-vdW-DF2": 0.7, "PBEsol": 2.1}, "bond_Å": {"r²SCAN+rVV10": 0.979, "rev-vdW-DF2": 0.991, "PBEsol": 0.999}, "force_constant_eV_per_Å2": 42.4, "hydrogen_bond": "2.11 Å from H to O"}, {"assignment": "bend of OH on Hf and Si", "at": "O105", "modes": 1, "harmonic_per_cm": {"r²SCAN+rVV10": 1151, "rev-vdW-DF2": 1130, "PBEsol": 1161}, "harmonic_with_D_per_cm": 873}, {"assignment": "Si–O stretch of O on Hf and Si", "at": "O98", "share_percent": 52, "mixed_with": "Hf–O stretch of O on Hf and Si (26%)", "modes": 1, "harmonic_per_cm": {"r²SCAN+rVV10": 1025, "rev-vdW-DF2": 994, "PBEsol": 1005}, "harmonic_with_D_per_cm": 1027, "bond_Å": {"r²SCAN+rVV10": 1.621, "rev-vdW-DF2": 1.632, "PBEsol": 1.63}, "force_constant_eV_per_Å2": 22.9}, {"assignment": "Si–O stretch of OH on Si", "at": "O97 O106 O107", "share_percent": 72, "mixed_with": "motion of the slab's own bonds (19%)", "modes": 3, "harmonic_per_cm": {"r²SCAN+rVV10": 971, "rev-vdW-DF2": 944, "PBEsol": 955}, "range_per_cm": [930, 988], "by_field_per_cm": {"normal": 946, "in_plane": 977}, "harmonic_with_D_per_cm": 948, "bond_Å": {"r²SCAN+rVV10": 1.622, "rev-vdW-DF2": 1.635, "PBEsol": 1.63}, "force_constant_eV_per_Å2": 27.5}, {"assignment": "bend of OH on Si", "at": "O97 O106 O107", "share_percent": 65, "mixed_with": "Si–O stretch of OH on Si (18%); motion of the slab's own bonds (15%)", "coupling_percent": 4, "modes": 3, "harmonic_per_cm": {"r²SCAN+rVV10": 875, "rev-vdW-DF2": 856, "PBEsol": 861}, "range_per_cm": [863, 896], "by_field_per_cm": {"normal": 886, "in_plane": 873}}, {"assignment": "Si–O stretch of OH on Hf and Si", "at": "O105", "coupling_percent": 5, "modes": 1, "harmonic_per_cm": {"r²SCAN+rVV10": 824, "rev-vdW-DF2": 795, "PBEsol": 802}, "harmonic_with_D_per_cm": 808, "bond_Å": {"r²SCAN+rVV10": 1.677, "rev-vdW-DF2": 1.689, "PBEsol": 1.687}, "force_constant_eV_per_Å2": 18.4}, {"assignment": "torsion of OH on Si", "at": "O106", "modes": 1, "harmonic_per_cm": {"r²SCAN+rVV10": 491, "rev-vdW-DF2": 476, "PBEsol": 512}, "harmonic_with_D_per_cm": 353, "normal_intensity_km_per_mol": {"r²SCAN+rVV10": 0.7, "rev-vdW-DF2": 0.6, "PBEsol": 1.8}}], "strongest_left_out_for_their_coupling": ["torsion of OH on Si", "bend of OH on Hf and Si", "Hf–O stretch of OH on Hf and Si", "skeletal bend at Hf on three Br and two O"], "agreement": "rev-vdW-DF2's wavenumbers lie a mean 3.1% below r²SCAN+rVV10's, and it agrees on the order of 9 of 9 pairs of bands 20 to 200 cm⁻¹ apart. PBEsol's wavenumbers lie a mean 2.3% below r²SCAN+rVV10's, and it agrees on the order of 9 of 9 pairs of bands 20 to 200 cm⁻¹ apart."}, "difference_spectrum": {"about": "r²SCAN+rVV10's harmonic spectrum of the moving groups alone, after the step less before, for a field along the normal, with Gaussian lines 20 cm⁻¹ wide at half height. These are its largest peaks above 1090 cm⁻¹ that come from the bands given, each as the km/mol of one line of the same height. A band that only shifts makes a loss beside a gain, though one of the two can be too low or too weak to be listed. Gases aren't included. Nor are any groups that were held, whose intensities can change by as much or more, as an adsorbate screens or turns them.", "peaks": [{"per_cm": 3779, "loss": 3.3, "mostly": "O–H stretch of weakly hydrogen-bonded OH on Si"}, {"per_cm": 3756, "mostly": "O–H stretch of weakly hydrogen-bonded OH on Si"}, {"per_cm": 3696, "mostly": "O–H stretch of weakly hydrogen-bonded OH on Si"}, {"per_cm": 3628, "mostly": "O–H stretch of weakly hydrogen-bonded OH on Si"}, {"per_cm": 1151, "mostly": "bend of OH on Hf and Si"}], "held_groups": "By PBEsol's forces in fields of ±0.1 V/Å, and with each bond as a local mode, the held bonds' stretches' summed normal intensity goes from 23 to 31 km/mol for 3 O–H."}, "run_times": ["r²SCAN+rVV10 relaxation in VASP, after a rough warm-up in PBEsol, 2 runs (112 to 115 atoms): 509 to 745 s each on 32 vCPUs (AMD EPYC).", "r²SCAN+rVV10 force constants and dipole derivatives by finite differences in VASP, after a rough warm-up in PBEsol, 10 runs (112 to 115 atoms): 1,091 to 7,398 s each on 32 vCPUs (AMD EPYC, Intel Xeon).", "rev-vdW-DF2 relaxation in VASP, after a rough warm-up in PBEsol, 2 runs (112 to 115 atoms): 1,349 to 1,715 s each on 16 vCPUs (AMD EPYC).", "rev-vdW-DF2 force constants and dipole derivatives by finite differences in VASP, after a rough warm-up in PBEsol, 8 runs (112 to 115 atoms): 891 to 6,911 s each on 16 vCPUs (AMD EPYC, Intel Xeon).", "PBEsol relaxation in VASP, after a rough warm-up in PBEsol, 2 runs (112 to 115 atoms): 649 to 918 s each on 16 vCPUs (AMD EPYC).", "PBEsol force constants and dipole derivatives by finite differences in VASP, after a rough warm-up in PBEsol, 8 runs (112 to 115 atoms): 567 to 3,940 s each on 16 vCPUs (AMD EPYC).", "PBEsol Born charges by perturbation theory in VASP, after a rough warm-up in PBEsol, 2 runs (112 to 115 atoms): 2,077 to 2,656 s each on 16 vCPUs (AMD EPYC, Intel Xeon).", "PBEsol forces in two fields along the normal in VASP, after a rough warm-up in PBEsol, 2 runs (112 to 115 atoms): 242 to 276 s each on 16 vCPUs (AMD EPYC)."]}